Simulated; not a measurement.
{"title": "The binding of Ti–B pairs in Ru", "host": {"structure": "hexagonal close-packed", "space_group": "P6_3/mmc (194)", "sites_in_the_supercell": 96, "its_shortest_side_Å": 10.8}, "method": "Plane-wave PAW DFT in VASP 6.6.1, at 0 K and with no zero-point energy, in one periodic supercell of the ideal crystal. The learned potential PET-MAD proposed starts, and r²SCAN relaxed them. PBEsol and RPBE are single points on those structures, scaled to each one's own volume, and might themselves prefer others. All three share r²SCAN's corrections for a denser k-mesh and for elastic images. Relaxations were at a fixed lattice, at 420 eV on a 3×3×2 shifted mesh. The pairs' began shaken, and any symmetry that they nearly ended with was then made exact. The guests' values are from final single points at 500 eV, on a 4×4×4 shifted mesh, with Gaussian smearing of 0.2 eV extrapolated to none. The denser mesh is 6×6×6 shifted, with r²SCAN's density held, so VASP warns of its stress and forces, which aren't used. The ratios of the host's axes are r²SCAN's in our DFT code, another code. The potential relaxed 35 placings of the pair, and r²SCAN 4 of those: the nearest few, and the potential's lowest. So a lower form, or a bound one further apart, can have been missed. Sites are compared without the correction for images, with a replaced atom going to the bulk. Alone, Ti was first relaxed without spin, and then given a starting moment in the final point. No lone moment over 0.15 μB lasted, and the pairs ran without spin. A run with spin began with a few cycles of PBEsol+U, which aren't meant to converge, so that its moments started full. No value has a U.", "definitions": "A binding energy is the total energy of the two lone guests' cells, less that of the pair's cell and the perfect one, so it's positive where they attract. It's corrected for each cell's elastic energy with its periodic images, by point dipoles in an anisotropic continuum, from r²SCAN's stresses and stiffness in all three methods. Each guest is on the site that r²SCAN found lowest for it alone, of those listed as tried, and may shift in a pair. Only the lowest place of each sort is given, and another, such as a second kind of void, can lie within 0.03 eV. The host lacks only the atoms that the guests replace. No further vacancy, antisite or third guest takes part, and nothing precipitates, though any of those may lie far lower. Spins are collinear, with no spin–orbit coupling. A relaxation volume is that by which the free crystal would swell, and a moment is that in the atom's own sphere. A guest's neighbours are the host's atoms up to 0.35 Å beyond its nearest. A lone guest's offset of under 0.1 Å from its site may only be left from a shaken start.", "lab_check": "Pairs of a substitutional and an interstitial guest missed our mark against measurements. For O with Ti, V and Ta in Nb, r²SCAN binds too weakly by 0.19, 0.14 and 0.24 eV (27, 25 and 80%), so its mean error is 37% of their mean binding, where the mark was 30%. The signs and the order are right. Those measurements (Lauf and Altstetter, Acta Metall. 27, 1979) rest on a model of trapping in alloys of a few per cent. No other host, and no interstitial but O, was checked.", "known_errors": "The cell's size is probably the largest error. Going from 108 to 256 atoms moved r²SCAN's binding energy of the closest pair by 0.004 eV (2%) for Al–Al in Cu and 0.005 (10%) for Cu–Cu in Al, but by 0.08 (48%) for Ti–O in Al, whose greatest fell by 0.06 (60%). So one of under about 0.1 eV may be the cell's, even where the methods agree. Relaxing at the coarser settings can leave 0.02 eV, which is 20% of a weak binding of 0.1 eV. In five cases, denser meshes moved r²SCAN's by up to 0.024 eV (at most 14% of a case's largest), and the other two methods', with the shared correction, by up to 0.04 (at most 42%). In two, a higher cutoff with harder datasets moved them by up to 0.008 eV (5%). Those tests moved a lone guest's relaxation volume by up to 1.3 Å³ (20%). A harder search with the same potential, from another seed, found no lower pair in 6 of 6 cases. All these tests were in Al or Cu, but for one of the self-consistent mesh in Mo. Halving the smearing moves a binding energy by 0.005 eV on average (5% of a weak one), and by up to 0.025. No second code has repeated these values.", "host's_volume_per_atom_Å³": {"r²SCAN": 13.56, "PBEsol": 13.33, "RPBE": 13.97}, "lone_guests_in_r²SCAN": {"Ti": {"site": "in place of Ru", "neighbours_Å": "6 Ru at 2.66, 6 Ru at 2.73", "off_its_site_Å": 0.0, "Bader_charge": 1.43, "moment_μB": 0.0, "relaxation_volume_Å³": 1.8, "principal_elastic_dipoles_eV": [3.2, 3.2, 5.5]}, "B": {"site": "between the sites", "other_sites_tried_eV_above_it": {"off-centre in a vacancy of Ru": 1.06}, "neighbours_Å": "6 Ru at 2.02", "Bader_charge": -0.05, "relaxation_volume_Å³": 8.7, "principal_elastic_dipoles_eV": [17.8, 17.8, 19.6]}}, "pairs": [{"distance_Å": 2.12, "binding_energy_eV": {"r²SCAN": 0.162, "PBEsol": 0.173, "RPBE": 0.133}, "of_which_the_corrections_eV": {"for_images": 0.011, "to_the_densest_mesh": -0.034}, "r²SCAN": {"shared_neighbours": 2, "change_in_relaxation_volume_Å³": -0.4, "host's_largest_move_Å": 0.15, "Ti": {"neighbours_Å": "1 Ru at 2.52, 4 Ru at 2.63, 1 Ru at 2.69, 2 Ru at 2.75, 2 Ru at 2.87", "off_its_site_Å": 0.19, "Bader_charge": 1.42}, "B": {"neighbours_Å": "1 Ru at 1.99, 4 Ru at 2.01", "Bader_charge": -0.2}}}, {"distance_Å": 3.31, "binding_energy_eV": {"r²SCAN": 0.135, "PBEsol": 0.133, "RPBE": 0.119}, "of_which_the_corrections_eV": {"for_images": 0.012, "to_the_densest_mesh": -0.032}, "r²SCAN": {"shared_neighbours": 3, "change_in_relaxation_volume_Å³": -0.1, "host's_largest_move_Å": 0.13, "Ti": {"neighbours_Å": "3 Ru at 2.65, 3 Ru at 2.67, 2 Ru at 2.72, 2 Ru at 2.73, 2 Ru at 2.74", "off_its_site_Å": 0.02, "Bader_charge": 1.43}, "B": {"neighbours_Å": "4 Ru at 2.01, 2 Ru at 2.02", "Bader_charge": -0.05}}}, {"distance_Å": 3.57, "binding_energy_eV": {"r²SCAN": 0.093, "PBEsol": 0.087, "RPBE": 0.08}, "of_which_the_corrections_eV": {"for_images": 0.015, "to_the_densest_mesh": -0.022}, "r²SCAN": {"shared_neighbours": 2, "change_in_relaxation_volume_Å³": 0.0, "host's_largest_move_Å": 0.13, "Ti": {"neighbours_Å": "1 Ru at 2.64, 2 Ru at 2.65, 2 Ru at 2.66, 1 Ru at 2.67, 2 Ru at 2.72, 4 Ru at 2.75", "off_its_site_Å": 0.02, "Bader_charge": 1.43}, "B": {"neighbours_Å": "2 Ru at 2.01, 4 Ru at 2.02", "Bader_charge": -0.05}}}, {"distance_Å": 4.51, "binding_energy_eV": {"r²SCAN": 0.066, "PBEsol": 0.069, "RPBE": 0.055}, "of_which_the_corrections_eV": {"for_images": 0.013, "to_the_densest_mesh": -0.029}, "r²SCAN": {"shared_neighbours": 1, "change_in_relaxation_volume_Å³": -0.2, "host's_largest_move_Å": 0.14, "Ti": {"neighbours_Å": "1 Ru at 2.56, 2 Ru at 2.63, 1 Ru at 2.65, 2 Ru at 2.69, 2 Ru at 2.71, 2 Ru at 2.73, 2 Ru at 2.75", "off_its_site_Å": 0.05, "Bader_charge": 1.42}, "B": {"neighbours_Å": "1 Ru at 2.00, 2 Ru at 2.01, 2 Ru at 2.02, 1 Ru at 2.03", "Bader_charge": -0.02}}}], "greatest_binding_energy_of_these_eV": {"r²SCAN": 0.162, "PBEsol": 0.173, "RPBE": 0.133}, "the_methods'_agreement": {"the_closest_form": "attracts in r²SCAN, PBEsol and RPBE", "each_method's_lowest_form": "attracts in r²SCAN, PBEsol and RPBE", "methods_that_prefer_another_form_than_r²SCAN's_by_over_0.02_eV": "none"}, "pairing_constant": {"about": "The number of pairs over the product of the lone guests' numbers, all three counted per host atom, in a dilute solution at equilibrium. It's summed over the listed forms that bind, each by its number of orientations, and has no vibrational or magnetic entropy, so it's good only to an order of magnitude at best. It's less sure where a lone guest rattles on its site, as F does in Cu, whose 24 orientations could as well count as one. The guests may not move fast enough to reach it.", "log10_at_100_°C": {"r²SCAN": 3.2, "PBEsol": 3.3, "RPBE": 2.9}, "log10_at_400_°C": {"r²SCAN": 2.3, "PBEsol": 2.4, "RPBE": 2.2}}, "atoms_near_r²SCAN's_lowest_pair_Å": "Ti 0.00 0.00 0.00; B 0.00 -1.74 -1.22; Ru 0.00 -3.40 -2.33; Ru 1.45 -0.87 -2.31; Ru -1.45 -0.87 -2.31; Ru 1.44 -2.54 -0.06; Ru -1.44 -2.54 -0.06; Ru 0.00 1.46 2.05; Ru -1.38 2.23 -0.12; Ru 1.38 2.23 -0.12; Ru 1.37 -0.92 2.04; Ru -1.37 -0.92 2.04; Ru 0.00 1.44 -2.27; Ru 2.74 -0.12 -0.11; Ru -2.74 -0.12 -0.11; Ru 2.73 -3.28 -2.27; Ru -2.73 -3.28 -2.27; Ru 0.00 -4.85 -0.11", "run_times": ["a reference's energy against its size, by r²SCAN in VASP (2 atoms): 155 s on 32 vCPUs (AMD EPYC).", "a reference's energy against its size, by PBEsol in VASP (2 atoms): 89 s on 32 vCPUs (AMD EPYC).", "a reference's energy against its size, by RPBE in VASP (2 atoms): 108 s on 32 vCPUs (AMD EPYC).", "a relaxation by r²SCAN at the quick settings, in VASP, 10 runs (96 to 97 atoms): 1,445 to 10,583 s each on 32 vCPUs (AMD EPYC).", "the strained host, for its stiffness, by r²SCAN in VASP, 6 runs (2 atoms): 556 to 1,048 s each on 32 vCPUs (AMD EPYC).", "tests of the perfect cell for a distortion and a moment, by r²SCAN in VASP (96 atoms): 9,716 s on 32 vCPUs (AMD EPYC).", "a single point by r²SCAN at the final settings, and on a denser mesh with its density held, in VASP, 8 runs (96 to 97 atoms): 3,997 to 13,933 s each on 32 vCPUs (AMD EPYC, Intel Xeon).", "a search with the learned potential PET-MAD, 6 runs: 46 to 138 s each on 8 vCPUs (AMD EPYC).", "a single point by PBEsol at the final settings, in VASP, 7 runs (96 to 97 atoms): 826 to 2,985 s each on 32 vCPUs (AMD EPYC, Intel Xeon).", "a single point by RPBE at the final settings, in VASP, 7 runs (96 to 97 atoms): 623 to 3,787 s each on 32 vCPUs (AMD EPYC, Intel Xeon)."]}